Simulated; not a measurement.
{"formula": "NaCaAcCl6", "space_group": "P-31c", "property": "Bader charges", "method": {"name": "r²SCAN+rVV10, with Bader's analysis of the density", "program": "our DFT code", "known_error": "In our tests on over 100 crystals, our DFT code's and VASP's mean charges of an element differed by 0.01 e in the median, and by about 0.3 e at most, in perchlorates, where our DFT code's match a calculation with all the electrons."}, "notes": ["A Bader charge is not an oxidation state: in a salt it's usually smaller, and in an alloy it also counts how the atoms share the space.", "Our own script averages the atoms' charges, and gives any maximum of the density on a bond between two like atoms of a non-metal or metalloid to those atoms.", "The values leave out spin–orbit coupling.", "The remaining notes are on the crystal's structure and ground state.", "The gap of a halide in r²SCAN+rVV10 is typically 25 to 35% too narrow, by our tests."], "structure": {"cell": {"a": 7.213, "c": 11.747}, "sites": [["Na", "2b", 0, 0, 0], ["Ca", "2c", "1/3", "2/3", 0.25], ["Ac", "2d", "2/3", "1/3", 0.25], ["Cl", "12i", 0.0175, 0.3483, 0.1236]], "relaxed_in": "r²SCAN+rVV10", "starting_structure": "a calculated one from the Alexandria database"}, "values": {"mean_charges_e": {"Na": 0.9, "Ca": 1.59, "Ac": 2.27, "Cl": -0.79}, "mean_basin_volumes_Å3": {"Na": 9.9, "Ca": 13.0, "Ac": 24.8, "Cl": 35.7}}, "ground_state": {"method": "r²SCAN+rVV10", "program": "our DFT code", "energy_above_hull_meV_per_atom": 100, "magnetic_order": "none"}, "run_times": {"this_property": ["Our DFT code, r²SCAN+rVV10 single point with Bader charges (18 atoms, 81 k-points): 16 s on 16 vCPUs (Intel Xeon)."]}}